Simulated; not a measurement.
{"formula": "Nb9O21(PO4)", "space_group": "I-4", "property": "electronic permittivity and Born charges", "method": {"name": "HSE06 perturbation theory, with the ions held, on the structure from r²SCAN", "program": "dft", "known_error": "In our tests of HSE06 on 19 crystals without moments, the electronic permittivity was typically 2% from the measured one, and at worst 35% too low."}, "notes": ["The indices and the reflectance, at normal incidence, hold well below the gap and above the vibrations, and the polarisability is by Clausius and Mossotti's relation. A single permittivity is a mean over directions, and the single index and the reflectance follow from the mean electronic permittivity. The principal indices are listed lowest first, and the birefringence is their spread.", "Tensors have x along a and y in the plane of a and b, and a Born tensor is that of the atom at its site's listed position, with a row for each direction of the field. An element's sites are numbered in the structure's order.", "The remaining notes are on the crystal's structure and ground state.", "The gap in r²SCAN is typically 20 to 30% too narrow, by our tests."], "caution": "Some of these results are doubtful; see the notes after them.", "values": {"electronic_permittivity": 4.59, "refractive_index": 2.14, "principal_refractive_indices": [2.139, 2.139, 2.151], "birefringence": 0.012, "reflectance_below_the_gap": 0.132, "electronic_polarisability_Å3_per_formula_unit": 61.1, "electronic_permittivity_tensor": [[4.58, 0, 0], [0, 4.58, 0], [0, 0, 4.63]], "born_charges_e": [{"site": "Nb1", "mean": 9.44, "tensor": [[8.7, 0.75, 0], [-0.75, 8.7, 0], [0, 0, 10.92]]}, {"site": "Nb2", "mean": 7.3, "tensor": [[8.13, 0.23, -0.09], [-0.11, 6.66, 0.05], [-0.16, -0.18, 7.13]]}, {"site": "Nb3", "mean": 7.0, "tensor": [[6.96, 0.41, -0.23], [0.63, 7.2, 0.22], [-0.1, -0.29, 6.84]]}, {"site": "P", "mean": 4.86, "tensor": [[5.58, -1.42, 0], [1.42, 5.58, 0], [0, 0, 3.41]]}, {"site": "O1", "mean": -3.77, "tensor": [[-1.37, -0.1, 0], [0.1, -1.37, 0], [0, 0, -8.57]]}, {"site": "O2", "mean": -2.6, "tensor": [[-5.03, 1.87, -0.03], [1.53, -1.85, -0.01], [-0.1, 0.04, -0.93]]}, {"site": "O3", "mean": -2.42, "tensor": [[-3.68, 1.63, -0.81], [0.97, -2.14, 0.46], [-0.58, 0.43, -1.43]]}, {"site": "O4", "mean": -2.96, "tensor": [[-2.54, -2.65, 0.02], [-2.12, -5.3, 0.04], [0.05, 0.08, -1.05]]}, {"site": "O5", "mean": -3.09, "tensor": [[-1.45, -0.48, -0.01], [-0.31, -2.26, -0.07], [0.01, -0.02, -5.54]]}, {"site": "O6", "mean": -3.01, "tensor": [[-1.46, -0.51, 0.23], [-0.33, -2.27, 0.3], [0.07, 0.24, -5.28]]}, {"site": "O7", "mean": -2.86, "tensor": [[-1.87, -1.85, -0.04], [-2.01, -5.56, -0.04], [-0.05, 0, -1.17]]}]}, "structure": {"cell": {"a": 15.671, "c": 3.823}, "sites": [["Nb", "2a", 0, 0, 0], ["Nb", "8g", 0.1093, 0.2181, -0.0068], ["Nb", "8g", 0.1131, 0.6709, -0.0036], ["P", "2c", 0, 0.5, 0.25], ["O", "2b", 0, 0, 0.5], ["O", "8g", 0.0106, 0.7198, -0.0097], ["O", "8g", 0.0508, 0.4352, 0.469], ["O", "8g", 0.053, 0.116, -0.0023], ["O", "8g", 0.1128, 0.252, 0.4912], ["O", "8g", 0.1554, 0.3553, -0.0095], ["O", "8g", 0.1753, 0.7799, 0.0175]], "relaxed_in": "r²SCAN", "starting_structure": "a measured one from the Crystallography Open Database"}, "ground_state": {"method": "r²SCAN", "program": "dft", "energy_above_hull_meV_per_atom": 0, "magnetic_order": "none"}, "notes_on_the_results": {"notes": ["The structure's stability wasn't tested in HSE06. In r²SCAN a vibration at Γ is imaginary, at 150i cm⁻¹."]}, "run_times": {"this_property": ["HSE06 single point (35 atoms, 12 k-points): 37 s on 16 vCPUs (AMD EPYC).", "HSE06 DFPT permittivity and Born charges with their ground state (35 atoms, 12 k-points, further k-points of its own for the field's response): 2.0 min on 32 vCPUs (AMD EPYC).", "Together these used 74 vCPU-minutes."]}}